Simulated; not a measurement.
{"formula": "Ag2CdGeS4", "space_group": "Pna2_1", "property": "second-order optical susceptibility", "method": {"name": "r²SCAN perturbation theory to third order, for the electrons at low frequency with the ions held", "program": "The DFT code, with our own scripts for the figures over directions", "known_error": "In our tests on CdTe, ZnGeP₂, GaAs and ZnO, whose gaps in r²SCAN are under 1.5 eV, the largest entries were 1.2, 1.2, 1.35 and 3.2 times those measured with infrared light (ZnO's by Zu et al., arXiv:2304.14532), and a smaller entry was far rougher."}, "notes": ["The response has local fields but no excitons, and keeps r²SCAN's own gap, which is about 1.3 eV on its k-mesh, though a mesh can miss the band edges.", "d is half of χ⁽²⁾, in Voigt's notation with x, y and z along a, b and c. Symmetry, and Kleinman's at low frequency, gives the entries that aren't listed, and all change sign in the inverted crystal.", "A powder's d is Kurtz and Perry's root mean square over orientations, which ignores phase matching. The largest d is a size, without its sign.", "The remaining notes are on the crystal's structure and ground state.", "r²SCAN puts Cu's and Ag's filled d levels too high, so such a compound's gap is typically 0.6 to 1.1 eV too narrow, and can close."], "structure": {"cell": {"a": 13.821, "b": 8.041, "c": 6.639}, "sites": [["Ag", "4a", 0.0758, 0.2413, 0], ["Ag", "4a", 0.1604, 0.9995, 0.482], ["Cd", "4a", 0.1583, 0.4877, 0.4908], ["Ge", "4a", 0.0902, 0.7424, 0.9971], ["S", "4a", 0.0606, 0.2417, 0.615], ["S", "4a", 0.092, 0.7455, 0.6621], ["S", "4a", 0.164, 0.5132, 0.1074], ["S", "4a", 0.1648, 0.973, 0.1041]], "relaxed_in": "r²SCAN", "starting_structure": "a calculated one from the Materials Project"}, "values": {"powder_d_pm_per_V": 11.0, "largest_d_with_pump_and_harmonic_polarised_alike_pm_per_V": 23.8, "light_polarised_for_that_d": "along c", "d_pm_per_V": {"d33": -23.8, "d31": 9.72, "d32": 6.65}, "refractive_indices_for_light_polarised": {"along a": 2.483, "along b": 2.491, "along c": 2.534}, "miller_ratio_pm_per_V": 0.075}, "ground_state": {"method": "r²SCAN", "program": "dft", "energy_above_hull_meV_per_atom": 0, "magnetic_order": "none"}, "notes_on_the_results": {"notes": ["Miller's ratio is the powder's d over the cube of the mean linear susceptibility. The run bounds its own numerical error at 0.03 pm/V in an entry of d."]}, "run_times": {"this_property": ["r²SCAN DFPT Raman tensors and χ⁽²⁾ with their ground state (32 atoms, 24 k-points, 192-point k-mesh for the density and further k-points of its own for the field's response): 36 min on 16 vCPUs (Intel Xeon)."]}}